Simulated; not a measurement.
{"formula": "Ti4FeN2", "space_group": "Cmcm", "property": "optical response and colour of a metal", "method": {"name": "r²SCAN", "program": "dft", "known_error": "In our tests on 21 metals, its reflectance near 633 nm missed the measured one by 4 percentage points in the median, but by 19 to 28 in copper, TiN and AuAl₂, and in an earlier test by 38 in VN."}, "notes": ["The spectrum is that of independent particles, without local fields or spin–orbit coupling. The free electrons' damping isn't calculated, but taken as 0.1 eV. The transitions between bands are smeared by 0.1 eV, and their lifetimes, which would smooth peaks and dips, are left out.", "A reflectance is a flat surface's at normal incidence, and the colour is that of its mirror reflection in daylight. They and ε are means over polarisations. The film is free-standing and has that mean ε, and the sunlight is AM1.5G. The sphere is far smaller than the wavelength, and a value for a range is a mean over photon energy.", "The lowest plasmon is taken as the first energy at which ε₁ rises through zero with an ε₂ under 2, or under 5 if that zero is sharp. The strongest peak of energy loss can lie far higher. Over 8 eV ε₁ often grazes zero, so the plasmon can be many eV wide, and another zero could have counted. Its energy hasn't been tested against measurement."], "values": {"unscreened_plasma_energy_of_free_electrons_eV": 3.02, "least_unscreened_plasma_energy_over_polarisations_eV": 2.55, "polarisation_of_plasmon_and_onset": "along a", "lowest_plasmon_eV": 12.95, "interband_onset_eV": null, "reflectance_percent": {"450 nm": 51, "550 nm": 53, "633 nm": 56, "650 nm": 56}, "permittivity_at_633_nm": {"ε1": 2.4, "ε2": 25}, "interband_ε2": {"0.5 eV": 41, "0.75 eV": 37, "1 eV": 30, "1.25 eV": 26, "1.5 eV": 25, "2 eV": 23, "3 eV": 18, "5 eV": 9.6}, "colour_CIELAB": {"L*": 78, "a*": 1, "b*": 1, "C*": 2}, "sunlight_absorbed_by_an_opaque_piece_percent": 45, "daylight_through_a_10_nm_film_percent": 21, "width_of_hyperbolic_range_eV": 0.0, "absorption_of_a_small_sphere_in_water_um2_per_um3": {"400 to 700 nm": 12, "700 to 1350 nm": 4.3}, "mean_interband_ε2_from_800_to_2500_nm": 31}, "structure": {"cell": {"a": 2.987, "b": 10.174, "c": 10.751}, "sites": [["Ti", "4a", 0, 0, 0], ["Ti", "4c", 0, 0.4297, 0.25], ["Ti", "8f", 0, 0.269, 0.6108], ["Fe", "4c", 0, 0.1101, 0.25], ["N", "8f", 0, 0.3661, 0.0588]], "relaxed_in": "r²SCAN", "starting_structure": "a calculated one from the Alexandria database"}, "ground_state": {"method": "r²SCAN", "program": "dft", "energy_above_hull_meV_per_atom": 58, "magnetic_order": "none"}, "notes_on_the_results": {"notes": ["The free electrons' plasma energy is 3.02 eV (3.7 along a, 2.6 along b and 2.6 along c). The plasmon is given for light polarised along a, where the crystal conducts best. That polarisation's ε₁ first rises through zero at 1.05 eV, but with an ε₂ of 21 that is too damped to count as a plasmon. The lowest zero that is sharp, or has little loss, is the plasmon at 12.95 eV.", "For light polarised along a, the ε₂ of the transitions between bands is already over 1 at 0.3 eV, the lowest energy that is looked at, so no onset is given. A clear window, in which it stays under 1 just above the plasmon, is looked for only where the plasmon lies under 5 eV.", "At 633 nm, by axis, ε is −0.36 + 27i along a, 0.31 + 22i along b and 7.2 + 25i along c. Depending on the polarisation, it reflects 59% along a, 55% along b and 53% along c, a contrast of 5 points by the unrounded values.", "The absorption of a small sphere of it in water has no strong, clear peak between 0.5 and 5 eV, but rises to 54 μm² per μm³ by 5 eV. The sphere's plasmon needs ε₁ near −3.5 and a small ε₂.", "From 0.35 eV to 1.05 eV, ε₁ is negative for one polarisation and positive for another, and that is the widest of several such stretches. But to count as hyperbolic it has to be larger in size than ε₂ in both, and no such range is 0.05 eV wide. Within that stretch it comes nearest at 0.58 eV, where ε is −38 + 52i along a, 30 + 40i along b and 13 + 29i along c."]}, "run_times": {"this_property": ["r²SCAN single point with independent-particle optics (14 atoms, 450 k-points, 225-point k-mesh for the optics, 180 bands, k·p interpolation between the k-points): 3.0 min on 4 vCPUs (AMD EPYC)."]}}